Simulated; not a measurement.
{"film": "amorphous Ga–Zn oxide (Ga:Zn = 2:1)", "defect": "one added H", "method": "Plane-wave PAW DFT in VASP 6.6.1, with the potentials In_d, Ga_d_GW, Zn, O and H, at 450 eV, in a periodic amorphous cell of about 72 metal atoms, made self-consistent at the one k-point (¼, ¼, ¼). Each run begins with a rough one in PBEsol, which in a charged cell gives a BRMIX warning, as it starts from neutral atoms. Every run is a single point at a structure that r²SCAN relaxed in our DFT code, in a cell that a learned potential had quenched. A defect's structure is a minimum from a search about one site. It needn't be the lowest there, nor its charge the stable one. The cell has one defect for about 100 O, and a uniform background cancels any charge. Its O are matched to the perfect film's by the least movement, which also names any vacant site, and a distance from the defect is from the nearest of that site and its H. r²SCAN and LAK are meta-GGAs, and HSE06 is a screened hybrid. A quadrupole coupling, as NMR sees it, is C_Q = eQV_zz/h, where V_zz is the largest principal value in size of the electric field gradient at the nucleus, with the atoms at rest and no spin. η is that tensor's asymmetry, from 0 to 1, and near 1 the sign of C_Q means little. Q is 2.85783 for ²H, −25.58 for ¹⁷O, 772 for ¹¹⁵In, 107 for ⁷¹Ga and 122 for ⁶⁷Zn, in mb (Pyykkö, Mol. Phys. 116, 1328, 2018), the last good to 8%. The cores are frozen, so their polarisation is left out. The atoms described are any H, any hydroxyl's O, the nearest metal to any H on metal and, where electrons are trapped, the nearby metal or pair of metals whose spheres gain most s electrons in r²SCAN. Beside an H, those must also match the metals that hold the electrons in our DFT code. If that leaves no O or no metal, the most changed one is added, which is that within 4 Å whose 1s level the defect moves most, up or down. In, Ga and Zn count as bonded to O within 2.65, 2.35 and 2.5 Å, and to H within 2.45, 2.2 and 2.25, and H to O within 1.3.", "film's_making": "The film is modelled by 8 cubic, periodic and stoichiometric cells of 168 atoms, with no surface and no hydrogen of their own. A learned potential cooled each from a melt, at 10 K/ps from 1,900 to 700 K, at no pressure. r²SCAN relaxed the cells to zero pressure, though a cube keeps a shear stress of about 1 GPa, and aged them: it put a vacancy (neutral, and +2) or a proton at each O, or a hydride beside each metal atom, relaxed, undid that and relaxed again, and kept any form that was over 0.04 eV lower with no O–O or metal–metal bond. A wider search can still find lower ones. A sputtered or ALD film isn't made so, and its structure may differ.", "known_errors": "Against PySCF's r²SCAN with all electrons in 11 small molecules, the gradients at In, Ga and Zn were on average 10 to 12% too small with the usual potentials, and 2 to 4% with semicore ones, which free the next s and p shells. With either they were about 4% too small at O, and 3% too large at H. In four cells of amorphous InGaZnO₄, semicore potentials raised In's by 10%, Ga's by 9% and Zn's by 4%. No value here is corrected for that. In five defects' cells with the usual potentials, a cutoff of 600 eV or four k-points moved an element's in r²SCAN by under 1% on average. No larger cell was tried, and no second code has repeated a film.", "lab_check": "Against seven measured couplings of Zn, Ga and O in crystalline oxides and hydroxides, r²SCAN's median miss was 20%, which misses our bar of 15%, LAK's 20% and HSE06's 18%. r²SCAN's were 20 to 26% too small at three Ga, 43% at the one Zn, and up to 17% too large at three O. With semicore potentials, which we tried afterwards, its median miss was 18%. We found none at In or H, or in a film.", "series": "Quadrupole couplings: added H atoms in amorphous Ga–Zn oxide (Ga:Zn = 2:1)", "cell": {"name": "cell 5, site 118, from a search of the whole cell", "atoms_with_no_defect": "Ga48 Zn24 O96", "side_Å": 12.79, "film's_density_g/cm³": 5.08}, "charge": "−1", "hydrogen_is": "a hydroxyl", "atoms_within_4_Å_of_the_defect_or_described_below,_by_their_numbers_in_this_cell,_xyz_in_Å": "H 168: 0.00 0.00 0.00; O 119: 0.71 -0.53 0.46; O 109: -1.16 0.83 -0.95; Ga 36: 1.17 -2.11 -0.48; Zn 71: 0.16 -0.71 2.41; Zn 68: -1.07 -0.77 -2.16; O 118: -0.76 1.88 1.57; Zn 53: 2.37 1.01 -0.15; Ga 1: -0.09 2.22 -1.52; Ga 29: -2.30 1.43 0.56; O 108: 1.19 2.62 -0.30; O 94: 0.75 -1.74 -2.25; O 154: -2.85 -0.27 1.10; O 160: -2.46 -1.88 -1.39; O 102: 0.05 -2.67 2.19; O 162: -0.03 -3.56 -0.43; Zn 54: 0.42 3.49 1.24; O 153: 0.93 1.97 -3.05; O 83: -1.56 -0.22 3.41; O 148: 1.23 0.43 3.55; Zn 65: 3.02 0.68 -2.34; Ga 22: -3.58 -1.50 0.00; O 147: 3.36 1.38 1.45; O 76: 2.87 -2.66 -0.16; Ga 33: -1.63 1.66 3.18", "about_this_form": ["Unlike most, this form came from a search of the whole cell, and its H lies within 3.5 Å of the site.", "Its H is bonded as at charge +1, and metals nearby trap the two further electrons. Except in Ga-rich films with no In, such forms nearly always lie over their site's form at +1 in HSE06, even with the Fermi level at the conduction edge.", "The film doesn't go back once this defect is undone, so its changes include a lasting rearrangement."], "nuclei": [{"nucleus": "²H of atom 168", "is": "a hydroxyl's H", "neighbours_(and_how_many_O_each_metal_has)": "nearest O at 1.002 and 1.71 Å; its O has Ga at 1.89 Å (4 O), Zn at 2.03 Å (4 O), Zn at 2.35 Å (3 O)", "C_Q_MHz": {"r²SCAN": 0.189, "LAK": 0.187, "HSE06": 0.19}, "η": {"r²SCAN": 0.05, "LAK": 0.06, "HSE06": 0.05}}, {"nucleus": "¹⁷O of atom 119", "is": "a hydroxyl's O", "neighbours_(and_how_many_O_each_metal_has)": "Ga at 1.89 Å (4 O), Zn at 2.03 Å (4 O), Zn at 2.35 Å (3 O); H at 1.002 Å", "from_the_defect_Å": 1.0, "in_the_perfect_film": "Ga at 1.81 Å (4 O), Zn at 1.92 Å (4 O), Zn at 1.96 Å (4 O)", "moved_from_there_Å": 0.03, "in_the_perfect_film_in_r²SCAN": {"C_Q_MHz": 5.07, "η": 0.76}, "C_Q_MHz": {"r²SCAN": -4.46, "LAK": -4.69, "HSE06": -4.57}, "η": {"r²SCAN": 0.88, "LAK": 0.82, "HSE06": 0.9}}, {"nucleus": "⁶⁷Zn of atom 65", "is": "a metal with a share of the trapped electrons", "neighbours": "O at 1.96 and 2.08 Å; nearest metal Zn at 2.31 Å", "from_the_defect_Å": 3.88, "in_the_perfect_film": "O at 1.88, 1.90, 2.00 and 2.37 Å; nearest metal Ga at 2.69 Å", "moved_from_there_Å": 1.75, "s_electrons_gained_in_r²SCAN": 0.17, "in_the_perfect_film_in_r²SCAN": {"C_Q_MHz": 38.7, "η": 0.37}, "C_Q_MHz": {"r²SCAN": 34.5, "LAK": 35.0, "HSE06": 35.3}, "η": {"r²SCAN": 0.86, "LAK": 0.86, "HSE06": 0.9}}, {"nucleus": "⁶⁷Zn of atom 53", "is": "a metal with a share of the trapped electrons", "neighbours": "O at 1.91, 2.00 and 2.35 Å; nearest metal Zn at 2.31 Å", "from_the_defect_Å": 2.58, "in_the_perfect_film": "O at 1.92, 1.93, 1.99 and 2.24 Å; nearest metal Zn at 2.91 Å", "moved_from_there_Å": 1.34, "s_electrons_gained_in_r²SCAN": 0.12, "in_the_perfect_film_in_r²SCAN": {"C_Q_MHz": 38.4, "η": 0.5}, "C_Q_MHz": {"r²SCAN": 31.7, "LAK": 32.3, "HSE06": 32.9}, "η": {"r²SCAN": 0.74, "LAK": 0.75, "HSE06": 0.77}}], "other_atoms_within_4_Å": {"columns": "the atom (and its neighbours), its distance from the defect in Å, C_Q in MHz in the perfect film in r²SCAN, the same here in r²SCAN, LAK and HSE06, and η here in r²SCAN", "rows": ["O 109 (Ga2Zn) 1.71 6.08 4.58 4.27 4.74 0.14", "Ga 36 (4 O) 2.46 16.4 -11.9 -12.1 -12.4 0.93", "Zn 71 (4 O) 2.52 24.9 22.4 22.8 22.6 0.86", "Zn 68 (4 O) 2.53 -15.5 -20.7 -20.8 -21.4 0.36", "O 118 (Ga2Zn, was Ga2Zn2) 2.56 2.68 4.17 3.90 4.31 0.34", "Ga 1 (4 O) 2.70 10.9 10.2 10.1 10.5 0.80", "Ga 29 (5 O) 2.77 9.0 -8.4 -8.5 -8.8 0.21", "O 108 (GaZn2) 2.90 3.61 4.08 3.87 4.17 0.15", "O 94 (Ga2Zn) 2.94 4.71 5.47 5.20 5.61 0.74", "O 154 (Ga3) 3.06 5.82 5.43 5.08 5.65 0.62", "O 160 (Ga2Zn) 3.40 5.46 5.32 4.97 5.50 0.32", "O 102 (Ga2Zn) 3.45 5.41 5.35 5.01 5.50 0.57", "O 162 (Ga3) 3.58 6.11 6.06 5.67 6.27 0.29", "Zn 54 (5 O, was 6 O) 3.72 -22.7 23.3 23.8 23.6 0.58", "O 153 (Ga2Zn) 3.75 5.19 4.31 4.12 4.46 0.38", "O 83 (Ga3Zn) 3.75 -2.69 -2.42 -2.29 -2.52 0.82", "O 148 (Ga2Zn) 3.78 5.10 5.13 4.78 5.31 0.25", "Ga 22 (5 O, was 4 O) 3.88 20.3 19.9 20.1 20.6 0.69", "O 147 (GaZn2) 3.91 5.40 4.43 4.16 4.55 0.96", "O 76 (Ga2Zn) 3.92 5.10 5.59 5.26 5.75 0.72", "Ga 33 (4 O) 3.94 -16.9 -22.4 -22.4 -23.4 0.47"]}, "run_times": ["r²SCAN ground state, with core levels and field gradients, in VASP, 2 runs (168 to 169 atoms): 359 to 681 s each on 16 vCPUs (AMD EPYC).", "LAK ground state, with core levels and field gradients, in VASP (169 atoms): 762 s on 16 vCPUs (AMD EPYC).", "HSE06 ground state, with core levels and field gradients, in VASP (169 atoms): 3,345 s on 16 vCPUs (AMD EPYC)."]}